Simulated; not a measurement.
{"title": "On amorphous SiO₂ with 4.1 F per nm², SiCl₃(CH₃) hands one Cl to one Si atom, and leaves with one of the surface's halogen atoms", "sort": "barrier of a ligand exchange", "process": "A model of a step in thermal atomic layer etching. Materials and reagents are varied systematically, so this pair needn't be a known or workable etch.", "equation": "F* + SiCl₃(CH₃) → Cl* + SiFCl₂(CH₃)", "notation": "A star marks what is bound to the surface. Each gas is the one written molecule, though some would condense or form dimers, as those of Al and Ga do strongly.", "surface": "amorphous SiO₂ with 4.1 F per nm². The reacting atom is one of the top Si atoms, chosen for its bonds to F. It starts with 3 O and 1 F as neighbours, of which 1 F is terminal. Only paths that hand the ligand to that atom were searched.", "series": [{"series": "On fluorides and fluorinated surfaces, SiCl₃(CH₃) hands one Cl to a metal atom, and leaves with one of the surface's halogen atoms", "what_changes": "the surface", "here": "amorphous SiO₂ with 4.1 F per nm²"}, {"series": "On amorphous SiO₂ with 4.1 F per nm², a reagent hands one Cl to one Si atom, and leaves with one of the surface's halogen atoms", "what_changes": "the reagent", "here": "SiCl₃(CH₃)"}, {"series": "On amorphous SiO₂ with 4.1 F per nm², a compound of Si hands one Cl to one Si atom, and leaves with one of the surface's halogen atoms", "what_changes": "the ligands that stay", "here": "SiCl₃(CH₃)"}], "method": {"slab": "The slab was cut from a glass that the learned potential PET-MAD-S 1.6 quenched from the melt, and that r²SCAN+rVV10 relaxed to zero stress. Its lower part is held, and the cut bonds there are capped with H or OH. That potential chose which silanols to condense, and annealed the top, and r²SCAN+rVV10 then chose among several forms. F took the place of every silanol's OH, and one Si bears two. A search with that potential then led to a lower form of its top, which DFT confirmed and relaxed. For this record DFT relaxed all but the 43 held atoms of the slab's 95 (Si₂₉H₆O₅₄F₆), in a periodic cell of 12.05 by 12.04 Å at 91° (1.45 nm²) that is 27.5 Å high.", "dft": "Plane-wave PAW DFT, with a cutoff of 570 eV (around which the plane waves fade out), the Γ point alone, Gaussian smearing of 0.02 eV and a dipole correction. Each gas is one molecule in a box, at the same cutoff. Structures were converged on r²SCAN+rVV10's own forces, to 0.03 eV/Å unless a doubt says otherwise, by our optimiser, in which a learned potential only chooses the next point. Each energy is then a single point with a search for lower electronic states, magnetic ones included. The values in HSE06-D3(BJ), rev-vdW-DF2, RPBE and ωB97M-V are such single points on r²SCAN+rVV10's structures, and not those methods' own minima or saddles. RPBE has no dispersion term, so can put a state that dispersion binds, as it does a large adsorbed molecule, far too high.", "search": "Paths were searched with the potential PET-MAD (PET-MAD-S 1.6, learned from r²SCAN without spin), with D3(BJ) added. From 3 choices of reacting atoms it relaxed 224 poses with the bonds half made, tried to climb from 32 of them to saddles, and drove the bonds from 20 other starts, and found 30 paths, repeats included. 6 of the lowest paths were then tried in DFT. The record gives one that runs downhill from the gas if there is one, and otherwise the lowest, preferring those without side reactions. Each saddle has a negative curvature in DFT, and was followed down on both sides. A lower path, or another reaction altogether, may exist. Any barrier between the gas and the path's start wasn't searched for in DFT. Where a path's products lie above its saddle, it was ranked mostly by their energy in the potential. The potential also searched for deeper bound states, from about 30 starts in which the ligand had already passed. By the potential, none was deep enough for its rise to the products to exceed the path's largest.", "clusters": "A value “on a cluster” is the slab's in ωB97M-V, plus the named method's less ωB97M-V's on CH6Cl3FO3Si2, which is cut from each structure around the reacting atoms, with H on its 3 cut bonds. A gas is its own cluster. Those runs are the DFT code's, all-electron and scalar-relativistic, with the functionals in x2c-TZVPPall with added diffuse functions, and with no counterpoise correction. CCSD(T) is on restricted Hartree–Fock orbitals, with a frozen core and frozen natural orbitals, in x2c-TZVPPall, and MP2 adds the step to x2c-QZVPPall with diffuse functions, without extrapolating. Whatever the cluster leaves out, such as most of a molecule's binding by dispersion, stays the hybrid's. As a test of the cut, the change from r²SCAN+rVV10 to ωB97M-V in the barrier differs by 0.00 eV between cluster and slab, or 0% of that value.", "zero_point_terms": "They are harmonic, from the vibrations of 13 atoms at and around the reacting bonds, with all the others held.", "warnings": "The optimiser's points go through the program's interface for dynamics, which can warn of a trajectory's energy whenever the search jumps to an unrelated structure. A real change of electronic state at a given structure shows against its single point, and is then listed as a doubt."}, "known_errors": ["This sort missed our check against the temperatures at which chlorosilanes begin to exchange Cl for F on fluoride powders, which tests only an order. Over 14 cases, the path's highest point over the free reagent in r²SCAN+rVV10 put 16 of 22 like pairs (73%) in the measured order, where the mark was 75% and chance gives 50%. No other reagent or sort of surface was tested. Si(CH₃)₄, which doesn't react, lay above SiCl₄ on 5 of the 5 fluorides that have both values, where the mark was 5 of 6. No single step's measured barrier was found.", "A search with twice the effort and another seed led DFT to a highest saddle or a product over 0.1 eV lower in 8 of 28 repeated cases (by up to 1.19 eV), and to another sort of outcome in 3. On bare oxides alone, it found a lower one in 4 of 7. A finer k-mesh changed 14 cases' energies by 0.003 eV on average (0.4% of their mean size), and by at most 0.01.", "Molecules and crystals passed our check of the changes between like cases, against measured or tabulated enthalpies, which include the vibrations that these energies lack. r²SCAN+rVV10's mean errors, with their shares of the enthalpies' mean size, were 0.17 eV (5%) for 19 sublimations of halides, 0.10 eV (9%) for 13 gaseous dimers and adducts, 0.31 eV (33%) for 9 gas reactions that each exchange two to four F for Cl (half of it from InF₃ alone) and 0.33 eV (35%) for 4 reactions that form gaseous acetylacetonates. In the first two groups its values mostly lie above the enthalpies. On r²SCAN+rVV10's structures the four shares were 4, 8, 50 and 52% in HSE06-D3(BJ); 11, 10, 39 and 46% in rev-vdW-DF2; 43, 42, 41 and 53% in RPBE; 4, 5, 35 and 24% in ωB97M-V.", "Energies are electronic ones, extrapolated to no smearing, with no zero-point, thermal or entropy terms and no spin–orbit coupling. They hold for this slab and coverage, and the slab's size wasn't varied for this case."], "reacting_bonds": {"site_and_mechanism": "Si goes to a terminal F of the same Si atom", "bonds_to_form": ["Cl97–Si75", "Si96–F90"], "bonds_to_break": ["Si96–Cl97"], "bonds_free_to_break_or_stay": ["F90–Si75"]}, "outcome": "One saddle was found on the path.", "values": [{"quantity": "barrier", "definition": "The energy of the saddle less that of the adsorbed complex. The path itself starts 0.07 eV above the latter, and no barrier between those two was calculated.", "eV": {"r²SCAN+rVV10": 1.95, "CCSD(T) on a cluster": 2.18, "HSE06-D3(BJ)": 2.02, "rev-vdW-DF2": 1.87, "RPBE": 2.01, "ωB97M-V": 1.98}, "agreement": "The slab's 4 methods with dispersion span 0.15 eV, or 8% of r²SCAN+rVV10's value.", "zero_point_term_to_add_eV": {"r²SCAN+rVV10": -0.01}}, {"quantity": "saddle's energy from the gas", "definition": "The energy of the saddle less that of the reactants apart. It's negative where the saddle lies below the gas's level.", "eV": {"r²SCAN+rVV10": 1.45, "CCSD(T) on a cluster": 1.65, "HSE06-D3(BJ)": 1.42, "rev-vdW-DF2": 1.45, "RPBE": 2.35, "ωB97M-V": 1.44}, "agreement": "The slab's 4 methods with dispersion agree on the sign, and span 0.03 eV, or 2% of r²SCAN+rVV10's value. RPBE, without dispersion, has the same sign as r²SCAN+rVV10.", "zero_point_term_to_add_eV": {"r²SCAN+rVV10": 0.0}}, {"quantity": "reverse barrier", "definition": "The energy of the saddle less that of the path's end.", "eV": {"r²SCAN+rVV10": 1.65, "CCSD(T) on a cluster": 1.88, "HSE06-D3(BJ)": 1.65, "rev-vdW-DF2": 1.44, "RPBE": 0.71, "ωB97M-V": 1.74}, "agreement": "The slab's 4 methods with dispersion span 0.30 eV, or 18% of r²SCAN+rVV10's value.", "zero_point_term_to_add_eV": {"r²SCAN+rVV10": -0.03}}, {"quantity": "largest rise", "definition": "Each method's own largest rise from one state to a later one, between the reactants and the products, among the states that it calculated. In r²SCAN+rVV10 it's from the adsorbed complex to the saddle.", "eV": {"r²SCAN+rVV10": 1.95, "CCSD(T) on a cluster": 2.18, "HSE06-D3(BJ)": 2.02, "rev-vdW-DF2": 1.87, "RPBE": 2.35, "ωB97M-V": 1.98}, "agreement": "The slab's 4 methods with dispersion span 0.15 eV, or 8% of r²SCAN+rVV10's value.", "zero_point_term_to_add_eV": {"r²SCAN+rVV10": -0.01}}, {"quantity": "adsorption energy", "definition": "The energy of the adsorbed complex less that of the reactants apart. It's negative where the gas binds, before it reacts. Only places near the reacting sites were searched.", "eV": {"r²SCAN+rVV10": -0.5, "CCSD(T) on a cluster": -0.53, "HSE06-D3(BJ)": -0.59, "rev-vdW-DF2": -0.42, "RPBE": 0.35, "ωB97M-V": -0.53}, "agreement": "The slab's 4 methods with dispersion agree on the sign, and span 0.17 eV, or 34% of r²SCAN+rVV10's value. RPBE, without dispersion, has the opposite sign to r²SCAN+rVV10.", "zero_point_term_to_add_eV": {"r²SCAN+rVV10": 0.01}}, {"quantity": "reaction energy", "definition": "The energy of the products apart less that of the reactants apart. It's negative where the step releases energy. The surface after was relaxed from this path's end, and may not be in its lowest form.", "eV": {"r²SCAN+rVV10": 0.05, "CCSD(T) on a cluster": 0.07, "HSE06-D3(BJ)": 0.05, "rev-vdW-DF2": 0.06, "RPBE": 0.08, "ωB97M-V": 0.04}, "agreement": "The slab's 4 methods with dispersion agree on the sign, and span 0.02 eV. RPBE, without dispersion, has the same sign as r²SCAN+rVV10.", "zero_point_term_to_add_eV": {"r²SCAN+rVV10": -0.01}}, {"quantity": "reaction energy before anything leaves", "definition": "The energy of the path's end less that of the reactants apart.", "eV": {"r²SCAN+rVV10": -0.2, "CCSD(T) on a cluster": -0.23, "HSE06-D3(BJ)": -0.22, "rev-vdW-DF2": 0.01, "RPBE": 1.64, "ωB97M-V": -0.29}, "agreement": "The slab's 4 methods with dispersion lie on both sides of zero, and span 0.30 eV, or 150% of r²SCAN+rVV10's value. RPBE, without dispersion, has the opposite sign to r²SCAN+rVV10.", "zero_point_term_to_add_eV": {"r²SCAN+rVV10": 0.03}}, {"quantity": "desorption energy of what leaves", "definition": "The energy of the products apart less that of the path's end. It includes the surface's relaxation afterwards, and no barrier to it was searched for.", "eV": {"r²SCAN+rVV10": 0.25, "CCSD(T) on a cluster": 0.3, "HSE06-D3(BJ)": 0.27, "rev-vdW-DF2": 0.05, "RPBE": -1.57, "ωB97M-V": 0.34}, "agreement": "The slab's 4 methods with dispersion agree on the sign, and span 0.29 eV, or 116% of r²SCAN+rVV10's value. RPBE, without dispersion, has the opposite sign to r²SCAN+rVV10.", "zero_point_term_to_add_eV": {"r²SCAN+rVV10": -0.04}}], "rate_constants": {"about": "log₁₀ of rates in s⁻¹ over one saddle at one site, by harmonic transition-state theory. Each takes its method's energies, and r²SCAN+rVV10's quantum vibrations of the atoms that the zero-point terms cover, with those under 50 cm⁻¹ raised to that. The spread is that of the methods with dispersion. It isn't the whole error, since tunnelling, other paths, anharmonic motion and the other atoms' entropy are left out. None is given where a barrier is too low for the theory, or from a molecule that the method binds by under 3kT. They haven't been checked against measurements, and aren't rates of growth or etching.", "tables": [{"of": "From the gas over the saddle. It's for a free site and an ideal gas at 1 Torr, and holds while adsorbed molecules mostly desorb again. None is given where they would mostly fill the site.", "rates": [{"celsius": 150, "log10_per_second": {"r²SCAN+rVV10": -17.7, "CCSD(T) on a cluster": -20.0, "HSE06-D3(BJ)": -17.3, "rev-vdW-DF2": -17.6, "RPBE": -28.4, "ωB97M-V": -17.6}, "spread_in_decades": 2.7}, {"celsius": 250, "log10_per_second": {"r²SCAN+rVV10": -14.2, "CCSD(T) on a cluster": -16.1, "HSE06-D3(BJ)": -14.0, "rev-vdW-DF2": -14.2, "RPBE": -22.9, "ωB97M-V": -14.2}, "spread_in_decades": 2.1}, {"celsius": 350, "log10_per_second": {"r²SCAN+rVV10": -11.8, "CCSD(T) on a cluster": -13.5, "HSE06-D3(BJ)": -11.6, "rev-vdW-DF2": -11.8, "RPBE": -19.1, "ωB97M-V": -11.8}, "spread_in_decades": 1.9}]}, {"of": "From the adsorbed complex over the saddle. The molecule can desorb instead, so this doesn't rank gases by how readily they react.", "rates": [{"celsius": 150, "log10_per_second": {"r²SCAN+rVV10": -11.5, "CCSD(T) on a cluster": -14.3, "HSE06-D3(BJ)": -12.3, "rev-vdW-DF2": -10.6, "RPBE": null, "ωB97M-V": -11.9}, "spread_in_decades": 3.7}, {"celsius": 250, "log10_per_second": {"r²SCAN+rVV10": -7.1, "CCSD(T) on a cluster": -9.3, "HSE06-D3(BJ)": -7.8, "rev-vdW-DF2": -6.4, "RPBE": null, "ωB97M-V": -7.4}, "spread_in_decades": 2.9}, {"celsius": 350, "log10_per_second": {"r²SCAN+rVV10": -4.1, "CCSD(T) on a cluster": -6.0, "HSE06-D3(BJ)": -4.7, "rev-vdW-DF2": -3.5, "RPBE": null, "ωB97M-V": -4.4}, "spread_in_decades": 2.5}]}, {"of": "Backwards from the path's end over the saddle. The molecule can desorb instead, so this doesn't rank gases by how readily they react.", "rates": [{"celsius": 150, "log10_per_second": {"r²SCAN+rVV10": -6.9, "CCSD(T) on a cluster": -9.6, "HSE06-D3(BJ)": -6.9, "rev-vdW-DF2": null, "RPBE": null, "ωB97M-V": -8.0}}, {"celsius": 250, "log10_per_second": {"r²SCAN+rVV10": -3.2, "CCSD(T) on a cluster": -5.4, "HSE06-D3(BJ)": -3.2, "rev-vdW-DF2": null, "RPBE": null, "ωB97M-V": -4.1}}, {"celsius": 350, "log10_per_second": {"r²SCAN+rVV10": -0.7, "CCSD(T) on a cluster": -2.5, "HSE06-D3(BJ)": -0.7, "rev-vdW-DF2": null, "RPBE": null, "ωB97M-V": -1.4}}]}]}, "states": {"about": "All of these are r²SCAN+rVV10's, unless a key names another method. An atom's number is its place in the cell, and a bonded neighbour is any atom within about 1.3 times the sum of the covalent radii, which at a saddle can be a mere contact. Energies count from the surface before the step, with any arriving gas far away. An imaginary wavenumber is from DFT's curvature along a direction that the optimiser's model gave, so its size is a lower limit. Stiff vibrations are the harmonic ones above 1300 cm⁻¹, of the atoms around the reacting bonds alone. A slab's gap and edges are those of the whole thin slab at its k-points, surface states and underside included, so they aren't the material's own. Where a molecule has no bound empty level, its LUMO is a state of its box. The dipole is the whole cell's, and is positive where its positive end is on top.", "in_order": [{"state": "the surface before the step", "is": "a minimum", "lengths_Å": {"F90–Si75": 1.56}, "bonded_neighbours_Å": {"Si75": "F90 1.56, O89 1.61, O80 1.61, O73 1.61", "F90": "Si75 1.56"}, "bader_charges_e": {"Si75": 3.37, "F90": -0.85}, "gap_eV": {"r²SCAN+rVV10": 6.57, "HSE06-D3(BJ)": 7.71}, "band_edges_from_the_vacuum_eV": {"r²SCAN+rVV10": {"highest_filled": -9.01, "lowest_empty": -2.44}, "HSE06-D3(BJ)": {"highest_filled": -9.99, "lowest_empty": -2.28}}, "dipole_e_Å": -1.03}, {"state": "the arriving gas", "is": "a molecule of SiCH₃Cl₃", "lengths_Å": {"Si96–Cl97": 2.04}, "stiff_vibrations_per_cm": [1443, 1444, 3043, 3127, 3128], "bonded_neighbours_Å": {"Si96": "C100 1.84, Cl98 2.04, Cl97 2.04, Cl99 2.04", "Cl97": "Si96 2.04"}, "bader_charges_e": {"Si96": 2.99, "Cl97": -0.78}, "homo_lumo_gap_eV": {"r²SCAN+rVV10": 7.48, "HSE06-D3(BJ)": 8.03}}, {"state": "the adsorbed complex", "is": "a minimum off the path, the lowest that was found with the gas whole, which may lie at another site", "energy_eV": -0.5, "lengths_Å": {"Si96–Cl97": 2.03, "Cl99–Si57": 3.75, "Si96–F91": 3.41}, "stiff_vibrations_per_cm": [1439, 1443, 3036, 3118, 3126], "bonded_neighbours_Å": {"Si57": "O54 1.61, O64 1.62, O66 1.62, O39 1.63", "F91": "Si71 1.57", "Si96": "C100 1.84, Cl97 2.03, Cl98 2.04, Cl99 2.06", "Cl97": "Si96 2.03", "Cl99": "Si96 2.06"}, "bader_charges_e": {"Si57": 3.37, "F91": -0.86, "Si96": 2.99, "Cl97": -0.77, "Cl99": -0.77, "sum over the atoms from the gas": 0.02}, "gap_eV": {"r²SCAN+rVV10": 5.84, "HSE06-D3(BJ)": 6.64}, "dipole_e_Å": -1.13}, {"state": "the path's start", "is": "a minimum", "energy_eV": -0.43, "lengths_Å": {"Cl97–Si75": 3.97, "Si96–F90": 3.87, "Si96–Cl97": 2.04, "F90–Si75": 1.57}}, {"state": "the saddle", "is": "a saddle", "energy_eV": 1.45, "lengths_Å": {"Cl97–Si75": 2.21, "Si96–F90": 1.94, "Si96–Cl97": 2.3, "F90–Si75": 1.86}, "angles_deg": {"Si96–Cl97–Si75": 93, "F90–Si75–Cl97": 75, "Cl97–Si96–F90": 72, "Si75–F90–Si96": 118}, "imaginary_wavenumber_per_cm": 102, "stiff_vibrations_per_cm": [1433, 1442, 3044, 3127, 3158], "bonded_neighbours_Å": {"Si75": "O89 1.61, O73 1.63, O80 1.66, F90 1.86, Cl97 2.21", "F90": "Si75 1.86, Si96 1.94", "Si96": "C100 1.84, F90 1.94, Cl99 2.04, Cl98 2.09, Cl97 2.30", "Cl97": "Si75 2.21, Si96 2.30"}, "bader_charges_e": {"Si75": 3.32, "F90": -0.89, "Si96": 2.98, "Cl97": -0.74}, "gap_eV": {"r²SCAN+rVV10": 5.81, "HSE06-D3(BJ)": 6.7}, "dipole_e_Å": -0.78}, {"state": "the path's end", "is": "a minimum", "energy_eV": -0.2, "lengths_Å": {"Cl97–Si75": 2.02, "Si96–F90": 1.6, "Si96–Cl97": 3.85, "F90–Si75": 2.78}, "stiff_vibrations_per_cm": [1433, 1439, 3050, 3124, 3186], "bonded_neighbours_Å": {"Si75": "O73 1.62, O89 1.62, O80 1.62, Cl97 2.02", "F90": "Si96 1.60", "Si96": "F90 1.60, C100 1.83, Cl98 2.03, Cl99 2.03", "Cl97": "Si75 2.02"}, "bader_charges_e": {"Si75": 3.3, "F90": -0.89, "Si96": 3.08, "Cl97": -0.77}, "gap_eV": {"r²SCAN+rVV10": 6.26, "HSE06-D3(BJ)": 7.1}, "dipole_e_Å": -0.86}, {"state": "the surface after the step", "is": "a minimum", "lengths_Å": {"Cl97–Si75": 2.01}, "bonded_neighbours_Å": {"Si75": "O89 1.61, O80 1.62, O73 1.62, Cl97 2.01", "Cl97": "Si75 2.01"}, "bader_charges_e": {"Si75": 3.3, "Cl97": -0.77}, "gap_eV": {"r²SCAN+rVV10": 6.57, "HSE06-D3(BJ)": 7.49}, "band_edges_from_the_vacuum_eV": {"r²SCAN+rVV10": {"highest_filled": -8.92, "lowest_empty": -2.36}, "HSE06-D3(BJ)": {"highest_filled": -9.68, "lowest_empty": -2.19}}, "dipole_e_Å": -0.96}, {"state": "the leaving gas", "is": "a molecule of SiCH₃Cl₂F", "lengths_Å": {"Si96–F90": 1.58}, "stiff_vibrations_per_cm": [1443, 1446, 3039, 3123, 3130], "bonded_neighbours_Å": {"F90": "Si96 1.58", "Si96": "F90 1.58, C100 1.83, Cl99 2.03, Cl98 2.03"}, "bader_charges_e": {"F90": -0.87, "Si96": 3.1}, "homo_lumo_gap_eV": {"r²SCAN+rVV10": 7.93, "HSE06-D3(BJ)": 8.3}}]}, "structures": {"about": "Positions in Å of the reacting groups and the atoms that hold them, with the vacuum along +z. The minima and saddles are r²SCAN+rVV10's. The slab is periodic in its plane, so two bonded atoms may be printed a cell apart.", "the path's start": "O73 2.70 8.67 15.08; Si75 1.74 7.45 15.51; O80 0.30 8.02 15.96; O89 1.56 6.38 14.32; F90 2.39 6.72 16.74; Si96 1.56 2.97 17.23; Cl97 0.01 4.30 17.18; Cl98 0.97 1.32 18.26; Cl99 1.96 2.42 15.29; C100 3.05 3.71 17.99; H101 3.39 4.57 17.41; H102 2.83 4.04 19.01; H103 3.86 2.97 18.02", "the saddle": "O73 2.77 8.66 15.17; Si75 1.89 7.33 15.47; O80 0.47 8.03 15.97; O89 1.31 6.42 14.27; F90 3.46 6.34 15.36; Si96 3.79 4.99 16.70; Cl97 2.04 6.29 17.41; Cl98 3.58 3.87 18.46; Cl99 3.30 3.59 15.30; C100 5.52 5.61 16.82; H101 5.92 5.82 15.83; H102 5.53 6.55 17.38; H103 6.13 4.88 17.34", "the path's end": "O73 2.63 8.68 15.07; Si75 1.63 7.51 15.55; O80 0.21 8.17 15.99; O89 1.30 6.47 14.35; F90 3.93 6.29 14.59; Si96 4.82 4.97 14.73; Cl97 2.34 6.60 17.20; Cl98 3.89 3.69 15.99; Cl99 4.66 4.19 12.86; C100 6.46 5.54 15.30; H101 6.71 6.46 14.78; H102 6.38 5.77 16.37; H103 7.26 4.81 15.16"}, "notes_on_the_results": {"doubts": ["This is one patch of 1.5 nm² of one glass, whose sites differ from each other and from other patches'. It has strained small rings, and hollows about 5 Å deep. Its highest filled level lies at its back."]}, "run_times": ["search for a molecule's low forms with the learned potential OrbMol-v2, 2 runs (8 atoms): 15 to 17 s each on 8 vCPUs (AMD EPYC, Intel Xeon).", "search for the step's paths with the learned potential PET-MAD and D3(BJ) (103 atoms): 1,715 s on 16 vCPUs (Intel Xeon).", "r²SCAN+rVV10 relaxation, with the learned potential PET-MAD choosing the steps, 8 runs (95 to 103 atoms): 43 to 100 s each on 16 vCPUs (AMD EPYC, Intel Xeon).", "r²SCAN+rVV10 single point, with a search for lower electronic states, 11 runs (95 to 103 atoms): 45 to 94 s each on 16 vCPUs (AMD EPYC, AMD EPYC 9755, Intel Xeon, Intel Xeon 6975P-C).", "r²SCAN+rVV10 relaxation of a molecule in the DFT code, with the learned potential PET-MAD choosing the steps, 3 runs (8 atoms): 45 to 61 s each on 8 vCPUs (AMD EPYC, Intel Xeon).", "r²SCAN+rVV10 single point of a molecule in the DFT code, with a search for lower electronic states, 5 runs (8 atoms): 41 to 70 s each on 8 vCPUs (AMD EPYC, AMD EPYC 9755, Intel Xeon).", "r²SCAN+rVV10 search for saddles and their ends in the DFT code, with the learned potential PET-MAD choosing the steps (103 atoms): 1,815 s on 16 vCPUs (Intel Xeon).", "rev-vdW-DF2 single point of a molecule in the DFT code, with a search for lower electronic states, 4 runs (8 atoms): 39 to 59 s each on 8 vCPUs (AMD EPYC, Intel Xeon).", "RPBE single point of a molecule in the DFT code, with a search for lower electronic states, 4 runs (8 atoms): 21 to 33 s each on 8 vCPUs (AMD EPYC, Intel Xeon).", "HSE06-D3(BJ) single point of a molecule in the DFT code, with a search for lower electronic states, 4 runs (8 atoms): 44 to 61 s each on 8 vCPUs (AMD EPYC, Intel Xeon).", "ωB97M-V single point of a molecule in the DFT code, with a search for lower electronic states, 2 runs (8 atoms): 223 to 229 s each on 8 vCPUs (AMD EPYC).", "rev-vdW-DF2 single point, with a search for lower electronic states, 3 runs (95 atoms): 32 to 65 s each on 16 vCPUs (AMD EPYC).", "RPBE single point, with a search for lower electronic states, 3 runs (95 atoms): 28 to 64 s each on 16 vCPUs (AMD EPYC, Intel Xeon).", "HSE06-D3(BJ) single point, with a search for lower electronic states, 2 runs (95 atoms): 13 s each on one H200.", "ωB97M-V single point, with a search for lower electronic states, 2 runs (95 atoms): 22 to 24 s each on one H200.", "rev-vdW-DF2 single points on 4 structures in the DFT code, with a search for lower electronic states (103 atoms): 329 s on 16 vCPUs (Intel Xeon).", "RPBE single points on 4 structures in the DFT code, with a search for lower electronic states (103 atoms): 158 s on 16 vCPUs (Intel Xeon).", "HSE06-D3(BJ) single points on 4 structures in the DFT code, with a search for lower electronic states (103 atoms): 73 s on one H100.", "ωB97M-V single points on 4 structures in the DFT code, with a search for lower electronic states (103 atoms): 103 s on one H100.", "r²SCAN+rVV10 force constants by finite differences in the DFT code, 5 runs (95 to 103 atoms): 213 to 1,137 s each on 16 vCPUs (AMD EPYC, AMD EPYC 9755).", "r²SCAN+rVV10 force constants by finite differences in the DFT code, 2 runs (8 atoms): 338 to 445 s each on 8 vCPUs (AMD EPYC, Intel Xeon).", "search for bound states with the learned potential PET-MAD and D3(BJ) (103 atoms): 391 s on 16 vCPUs (AMD EPYC).", "search for low forms with the learned potential PET-MAD and D3(BJ) (95 atoms): 920 s on 16 vCPUs (Intel Xeon).", "HSE06-D3(BJ) single point, with a search for lower electronic states (95 atoms): 477 s on 16 vCPUs (Intel Xeon).", "ωB97M-V single point, with a search for lower electronic states (95 atoms): 462 s on 16 vCPUs (AMD EPYC).", "r²SCAN+rVV10 relaxation of a molecule in the DFT code, with the learned potential OrbMol-v2 choosing the steps, 2 runs (8 atoms): 35 to 36 s each on 16 vCPUs (AMD EPYC).", "a run of the DFT code that needed more memory, 2 runs (8 atoms): 96 to 100 s each on 8 vCPUs (AMD EPYC).", "ωB97M-V single point of a molecule in the DFT code, with a search for lower electronic states, 2 runs (8 atoms): 15 to 22 s each on one H200.", "single points of a molecule or a capped cluster in HSE06-D3(BJ), ωB97M-V, r²SCAN+rVV10, in a triple-zeta basis, in the DFT code, 7 runs (8 to 16 atoms): 4 to 24 s each on 8 vCPUs (AMD EPYC, Intel Xeon).", "CCSD(T) of a molecule or a capped cluster in a triple-zeta basis, with MP2 in a quadruple-zeta one, in the DFT code, 4 runs (8 atoms): 15 to 49 s each on 8 vCPUs (AMD EPYC, Intel Xeon).", "CCSD(T) of a molecule or a capped cluster in a triple-zeta basis, with MP2 in a quadruple-zeta one, in the DFT code, 3 runs (16 atoms): 41 to 70 s each on 32 vCPUs (AMD EPYC, Intel Xeon)."]}